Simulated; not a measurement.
{"formula": "Mg6Rh5Pd", "space_group": "Cmmm", "property": "relaxed structure and formation energy", "method": {"name": "r²SCAN", "program": "dft", "known_error": "On alloys and other crystals with few anions or none in our tests, it missed measured formation enthalpies by 0.05 eV per atom and volumes by 1.5% on average. Its competing phases and elements may have used any of our builds. Put on one zero, their energies agreed within 0.13 meV per atom in nine of ten, but about one magnetic run in fifty ended in another state."}, "notes": ["A learned potential took the relaxation's first steps, and DFT finished it. No distortion of lower symmetry was looked for, except any that an order of spins or orbitals brings, so the crystal may be unstable against one.", "The hull is built from a list of measured and predicted phases of these elements, in the same method. Most of those were relaxed by a learned potential and then loosely by DFT, which in a few left the potential's cell as it was.", "In our tests the cohesive energies of 22 transition metals missed by 0.4 eV per atom on average, and a compound carries its elements' errors in proportion.", "The states at the Fermi level are averaged over about 0.1 eV.", "A label such as Mg1 counts that element's sites, in the structure's order.", "The formation energy is relative to hcp Mg, fcc Rh and fcc Pd (ferromagnetic in r²SCAN, unlike the real metal; the moments lower that metal by about 10 meV per Pd atom).", "Our list of phases has no other structure of this formula, so none was compared."], "values": {"formation_energy_eV_per_atom": -0.522, "energy_above_hull_meV_per_atom": 2, "cohesive_energy_eV_per_atom": 3.99, "band_gap_eV": 0.0, "states_at_fermi_level_per_eV_per_atom": 0.45, "unenhanced_sommerfeld_coefficient_mJ_per_K2_per_mol_of_atoms": 1.06, "density_g_per_cm3": 7.14, "volume_Å3_per_atom": 14.86, "magnetic_order": "none", "dimensions_of_bonding": 3, "is_polar": false, "nearest_neighbours_Å": {"Mg–Rh": 2.67, "Mg–Pd": 2.69}, "neighbours": {"Mg1": "6 Rh (4 at 2.67 and 2 at 2.69 Å), 2 Pd at 2.69 Å and 6 Mg (1 at 3.07, 4 at 3.11 and 1 at 3.14 Å)", "Mg2": "7 Rh (1 at 2.67, 3 at 2.68 and 3 at 2.69 Å), 1 Pd at 2.70 Å and 6 Mg at 3.07 to 3.12 Å", "Rh1": "8 Mg (4 at 2.67 and 4 at 2.69 Å), 4 Rh at 3.09 Å and 2 Pd at 3.10 Å", "Rh2": "8 Mg (4 at 2.67 and 4 at 2.68 Å) and 6 Rh (2 at 3.09, 2 at 3.10 and 2 at 3.11 Å)", "Rh3": "8 Mg (2 at 2.68 and 6 at 2.69 Å), 2 Pd at 3.09 Å and 4 Rh at 3.10 Å", "Pd": "8 Mg (4 at 2.69 and 4 at 2.70 Å) and 6 Rh (4 at 3.09 and 2 at 3.10 Å)"}, "lowest_mixture_of_other_formulas": [{"formula": "MgRh", "space_group": "Pm-3m", "share_of_atoms": 0.5, "formation_energy_eV_per_atom": -0.467, "structure_is_from": "the Materials Project"}, {"formula": "Mg3Rh2Pd", "space_group": "Cmmm", "share_of_atoms": 0.5, "formation_energy_eV_per_atom": -0.58, "structure_is_from": "Alexandria"}], "energy_above_that_mixture_meV_per_atom": 2}, "structure": {"cell": {"a": 4.378, "b": 13.133, "c": 6.204}, "sites": [["Mg", "4k", 0, 0, 0.2471], ["Mg", "8n", 0, 0.3319, 0.2483], ["Rh", "2b", 0.5, 0, 0], ["Rh", "4i", 0, 0.166, 0], ["Rh", "4j", 0, 0.1663, 0.5], ["Pd", "2c", 0.5, 0, 0.5]], "relaxed_in": "r²SCAN", "before_relaxation": {"source": "a calculated one from the Alexandria database", "space_group": "Cmmm", "cell": {"a": 4.41, "b": 13.24, "c": 6.285}, "sites": [["Mg", "4k", 0, 0, 0.247], ["Mg", "8n", 0, 0.3317, 0.2482], ["Rh", "2b", 0.5, 0, 0], ["Rh", "4i", 0, 0.1656, 0], ["Rh", "4j", 0, 0.1659, 0.5], ["Pd", "2c", 0.5, 0, 0.5]]}}, "notes_on_the_results": {"notes": ["The relaxed crystal is itself among the listed phases, one from Alexandria.", "No lower state came from starting with parallel spins."]}, "run_times": {"relaxation_and_ground_state": ["The learned potential PET-MAD, first guess at the structure, which DFT may not use (12 atoms): 10 s on 4 vCPUs (Intel Xeon).", "r²SCAN single point, 5 runs (12 atoms): from 15 s (200 k-points, light settings) to 26 s (480 k-points) on 4 vCPUs (AMD EPYC), summing to 1.8 min.", "r²SCAN relaxation (12 atoms, 192 k-points, 4 steps): 7 s on 16 vCPUs (AMD EPYC).", "r²SCAN single point with band energies (12 atoms, 270 k-points, bands at 204 k-points): 14 s on 16 vCPUs (AMD EPYC).", "Together these used 13 vCPU-minutes."]}}